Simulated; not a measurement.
{"formula": "Sr3GeO5", "space_group": "P4/ncc", "property": "lattice thermal conductivity", "of": {"temperature_K": 600}, "method": {"name": "the phonons' Boltzmann equation with three-phonon, four-phonon and isotope scattering, and wave-like tunnelling between branches, on forces from r²SCAN", "program": "The DFT code, phono3py 4.13 and FourPhonon 1.3, with our own scripts for the force constants", "known_error": "In our test of r²SCAN near 300 K on 7 crystals with such strongly damped phonons, it was typically a factor of 1.4 from the measured value, and mostly too low."}, "notes": ["The crystal is taken as perfectly ordered, and any mixing of its elements on one kind of site, as in a solid solution, would usually lower the conductivity, and greatly if their masses differ widely.", "The conductivity is a mean over directions, for the perfect lattice as it is at 0 K, whether or not that survives to this temperature.", "The force constants were fitted to the forces in 40 randomly displaced supercells, with Born charges found by perturbation theory with r²SCAN.", "The strongest bonds set the cubic forces' share, which says little of a loosely held atom.", "The carriers' medians are weighted by the heat that each mode carries, and that of the free path needn't be the product of the other two. These medians follow whichever modes still carry the heat, so more scattering can raise them.", "Branches are counted from the lowest at each wavevector.", "The phonons' mesh has 147 wavevectors, and a listed mode's share of the heat is that of all its equivalent wavevectors together. The modes nearest Γ also stand for the longer waves that the mesh misses, so their shares, and those of the lowest frequencies, depend on the mesh. The four-phonon rates are sampled at random, so the lifetime and share of a mode that is scattered mostly that way can be far off.", "Tunnelling between branches is in the conductivity, and is left out of the shares of the heat and of the medians.", "The grains' walls are taken to scatter every phonon. The values by axis within one grain have the bulk crystal's tunnelling.", "An element's sites are numbered in the order in which the structure lists them.", "Wavevectors q are in the reciprocal axes of the conventional cell.", "The remaining notes are on the crystal's structure and ground state.", "The gap in r²SCAN is typically 20 to 30% too narrow, by our tests."], "caution": "Some of these results are doubtful; see the notes after them.", "values": {"conductivity_W_per_m_K": 1.4, "conductivity_by_axis_W_per_m_K": {"a": 1.5, "b": 1.5, "c": 1.4}, "isotopically_pure_conductivity_W_per_m_K": 1.4, "conductivity_in_100_nm_grains_W_per_m_K": 1.4, "conductivity_by_axis_within_one_100_nm_grain_W_per_m_K": {"a": 1.4, "b": 1.4, "c": 1.3}, "frequency_below_which_heat_is_carried_in_100_nm_grains_cm-1": {"50%": 61, "90%": 195}, "percent_of_heat_by_the_lowest_three_branches_in_100_nm_grains": 48, "lattice_thermal_diffusivity_mm2_per_s": 0.57, "isochoric_heat_capacity_MJ_per_m3_K": 2.53, "heat_carriers": {"median_free_path_nm": 3.7, "median_speed_km_per_s": 2.2, "median_lifetime_ps": 1.7, "percent_of_heat_capacity_that_carries_half_the_heat": 1.3}, "frequency_below_which_heat_is_carried_cm-1": {"50%": 54, "90%": 175}, "percent_of_heat_by_frequency_cm-1": {"0 to 50": 44, "50 to 100": 31, "100 to 150": 12, "150 to 200": 4, "200 to 250": 1, "250 to 300": 2, "300 to 350": 2, "over 350": 4}, "percent_of_heat_by_branch": {"1": 20, "2": 20, "3": 12, "4": 3, "5": 6, "6": 2, "7 to 108": 37}, "modes_that_carry_the_most_heat": [{"branch": 2, "at": "q = (1/7, 0, 0)", "equivalent_wavevectors": 4, "frequency_cm-1": 23, "speed_km_per_s": 3.3, "lifetime_ps": 17, "percent_of_heat": 7.1}, {"branch": 1, "at": "q = (1/7, 0, 1/3)", "equivalent_wavevectors": 8, "frequency_cm-1": 32, "speed_km_per_s": 2.6, "lifetime_ps": 6.3, "percent_of_heat": 4.3}, {"branch": 1, "at": "q = (1/7, 0, 0)", "equivalent_wavevectors": 4, "frequency_cm-1": 17, "speed_km_per_s": 2.5, "lifetime_ps": 14, "percent_of_heat": 3.5}, {"branch": 2, "at": "q = (1/7, 0, 1/3)", "equivalent_wavevectors": 8, "frequency_cm-1": 35, "speed_km_per_s": 2.5, "lifetime_ps": 5.4, "percent_of_heat": 3.4}, {"branch": 3, "at": "q = (1/7, 0, 0)", "equivalent_wavevectors": 4, "frequency_cm-1": 29, "speed_km_per_s": 3.7, "lifetime_ps": 5.8, "percent_of_heat": 3.2}, {"branch": 3, "at": "q = (1/7, 1/7, 0)", "equivalent_wavevectors": 4, "frequency_cm-1": 32, "speed_km_per_s": 3.3, "lifetime_ps": 7.0, "percent_of_heat": 2.8}, {"branch": 5, "at": "q = (0, 0, 1/3)", "equivalent_wavevectors": 2, "frequency_cm-1": 52, "speed_km_per_s": 4.5, "lifetime_ps": 3.7, "percent_of_heat": 2.6}, {"branch": 1, "at": "q = (1/7, 1/7, 0)", "equivalent_wavevectors": 4, "frequency_cm-1": 31, "speed_km_per_s": 3.1, "lifetime_ps": 6.6, "percent_of_heat": 2.4}], "heat_capacity_weighted_anharmonic_linewidth_percent_of_frequency": 7.9, "cubic_forces_at_classical_thermal_displacements_percent_of_harmonic": 23, "four_phonon_percent_of_heat_carrying_phonons_scattering": 24, "tunnelling_percent_of_conductivity": 48}, "structure": {"origin_choice": 2, "cell": {"a": 7.074, "c": 11.116}, "sites": [["Sr", "4c", 0.25, 0.25, 0.0114], ["Sr", "8f", 0.0558, 0.9442, 0.25], ["Ge", "4b", 0.75, 0.25, 0], ["O", "4c", 0.25, 0.25, 0.2921], ["O", "16g", 0.0755, 0.663, 0.4023]], "relaxed_in": "r²SCAN", "starting_structure": "a calculated one from the Alexandria database"}, "ground_state": {"method": "r²SCAN", "program": "dft", "energy_above_hull_meV_per_atom": 6, "magnetic_order": "none"}, "notes_on_the_results": {"notes": ["The conductivity would be 20% higher without four-phonon scattering, and unchanged in the relaxation-time approximation.", "Our own correction for the longest sound waves, which phono3py's mesh samples poorly, gives 7% of the conductivity.", "Tunnelling isn't calculated again for the mean values without four-phonon scattering, with one isotope of each element and in grains, but is held at 0.70 W/(m K).", "By the fitted force constants, the lowest optical mode at Γ is 48 cm⁻¹, with 68% of its kinetic energy on Sr (48% on Sr1 and 19% on Sr2) and 27% on O (25% on O2); and the lowest mode of the waves that double the cell, at Z, is 43 cm⁻¹, moving the atoms mostly perpendicular to c, with 60% of its kinetic energy on Sr (38% on Sr1 and 22% on Sr2), 24% on O (22% on O2) and 16% on Ge.", "At 600 K its phonons are strongly damped. Heat then also shifts their frequencies, which is left out, and can change the value by a third or more.", "A separate calculation of its harmonic spectrum, by frozen waves, found no imaginary mode at its own wavevectors."]}, "run_times": {"this_property": ["Drawing of randomly displaced supercells: 3 s on 4 vCPUs (AMD EPYC).", "r²SCAN single point, 44 runs: from 11 s (108 atoms, 2 k-points) to 75 s (180 atoms, 6 k-points) on 16 vCPUs, summing to 18 min.", "r²SCAN DFPT permittivity and Born charges with their ground state (36 atoms, 16 k-points, further k-points of its own for the field's response): 30 s on 16 vCPUs (AMD EPYC).", "phono3py and FourPhonon, phonon Boltzmann transport with three-phonon scattering and randomly sampled four-phonon processes, after a fit of force constants to given forces (36 atoms, 147 three-phonon q-points): 3.5 min on 16 vCPUs (Intel Xeon).", "Together these used 6.0 vCPU-hours."]}}